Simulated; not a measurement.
{"formula": "Ca2AgCuF8", "space_group": "P-1", "property": "lattice thermal conductivity", "of": {"temperature_K": 300}, "method": {"name": "the phonons' Boltzmann equation with three-phonon, four-phonon and isotope scattering but none by spins, and wave-like tunnelling between branches, on forces from r²SCAN", "program": "The DFT code, phono3py 4.13 and FourPhonon 1.3, with our own scripts for the force constants", "known_error": "In our test of r²SCAN near 300 K on 7 crystals with such strongly damped phonons, it was typically a factor of 1.4 from the measured value, and mostly too low. None of those was a metal or a magnet, or held hydrogen."}, "notes": ["Ag and Cu are ordered here on sites with like surroundings, over which a real sample may mix them at random. The conductivity is the ordered model's. Scattering by disorder is left out, so the disordered alloy's may be several times lower, above all where it mixes unlike masses.", "The conductivity is a mean over directions, for the perfect lattice as it is at 0 K, whether or not that survives to this temperature.", "The force constants were fitted to the forces in 142 randomly displaced supercells, with Born charges found by perturbation theory with PBEsol+U, on the crystal as relaxed in that, with a U of 5 eV on Ag and 7 eV on Cu.", "The forces are those of the ferrimagnetic state that was calculated, at 0 K. Heat that the spins carry is left out, and so is their scattering of phonons. That scattering would lower the lattice's part, above all where the spins are disordered. In our test at 300 K, MnF₂, MnO and MnTe, and NiO and Fe₂O₃ with a U, came out at 0.7 to 1.4 times their measured conductivities, but Cr₂O₃ at 3.4 times.", "The strongest bonds set the cubic forces' share, which says little of a loosely held atom.", "The carriers' medians are weighted by the heat that each mode carries, and that of the free path needn't be the product of the other two. These medians follow whichever modes still carry the heat, so more scattering can raise them.", "Branches are counted from the lowest at each wavevector.", "The phonons' mesh has 819 wavevectors, and a listed mode's share of the heat is that of all its equivalent wavevectors together. The modes nearest Γ also stand for the longer waves that the mesh misses, so their shares, and those of the lowest frequencies, depend on the mesh.", "Tunnelling between branches is in the conductivity, and is left out of the shares of the heat and of the medians.", "An element's sites are numbered in the order in which the structure lists them.", "The heat capacity and the diffusivity too are the vibrations' alone.", "Wavevectors q are in the reciprocal axes of the conventional cell.", "The remaining notes are on the crystal's structure and ground state.", "r²SCAN can choose the wrong magnetic order, or give one to a crystal that really has none."], "caution": "Some of these results are doubtful; see the notes after them.", "values": {"conductivity_W_per_m_K": 2.9, "conductivity_by_axis_W_per_m_K": {"a": 2.7, "b": 2.9, "c": 2.7}, "principal_conductivities_W_per_m_K": [2.2, 2.9, 3.5], "isotopically_pure_conductivity_W_per_m_K": 2.9, "conductivity_in_100_nm_grains_W_per_m_K": 2.3, "conductivity_by_axis_within_one_100_nm_grain_W_per_m_K": {"a": 2.3, "b": 2.3, "c": 2.2}, "frequency_below_which_heat_is_carried_in_100_nm_grains_cm-1": {"50%": 64, "90%": 238}, "percent_of_heat_by_the_lowest_three_branches_in_100_nm_grains": 61, "lattice_thermal_diffusivity_mm2_per_s": 1.1, "isochoric_heat_capacity_MJ_per_m3_K": 2.72, "heat_carriers": {"median_free_path_nm": 16, "median_speed_km_per_s": 2.6, "median_lifetime_ps": 5.7, "percent_of_heat_capacity_that_carries_half_the_heat": 0.78}, "frequency_below_which_heat_is_carried_cm-1": {"50%": 54, "90%": 206}, "percent_of_heat_by_frequency_cm-1": {"0 to 50": 47, "50 to 100": 28, "100 to 150": 10, "150 to 200": 5, "200 to 250": 3, "250 to 300": 2, "300 to 350": 2, "over 350": 3}, "percent_of_heat_by_branch": {"1": 21, "2": 29, "3": 19, "4": 3, "5": 4, "6": 2, "7 to 36": 22}, "modes_that_carry_the_most_heat": [{"branch": 3, "at": "q = (0, 1/9, 0)", "equivalent_wavevectors": 2, "frequency_cm-1": 40, "speed_km_per_s": 5.7, "lifetime_ps": 18, "percent_of_heat": 3.0}, {"branch": 2, "at": "q = (0, 0, 1/7)", "equivalent_wavevectors": 2, "frequency_cm-1": 21, "speed_km_per_s": 3.4, "lifetime_ps": 50, "percent_of_heat": 2.7}, {"branch": 2, "at": "q = (1/13, 0, 0)", "equivalent_wavevectors": 2, "frequency_cm-1": 22, "speed_km_per_s": 3.4, "lifetime_ps": 36, "percent_of_heat": 2.0}, {"branch": 1, "at": "q = (0, 0, 1/7)", "equivalent_wavevectors": 2, "frequency_cm-1": 18, "speed_km_per_s": 2.9, "lifetime_ps": 45, "percent_of_heat": 1.7}, {"branch": 3, "at": "q = (0, 0, 1/7)", "equivalent_wavevectors": 2, "frequency_cm-1": 29, "speed_km_per_s": 4.6, "lifetime_ps": 17, "percent_of_heat": 1.6}, {"branch": 3, "at": "q = (1/13, 0, 0)", "equivalent_wavevectors": 2, "frequency_cm-1": 31, "speed_km_per_s": 4.5, "lifetime_ps": 15, "percent_of_heat": 1.5}, {"branch": 1, "at": "q = (1/13, 0, 0)", "equivalent_wavevectors": 2, "frequency_cm-1": 18, "speed_km_per_s": 2.7, "lifetime_ps": 40, "percent_of_heat": 1.5}, {"branch": 2, "at": "q = (1/13, 1/9, 0)", "equivalent_wavevectors": 2, "frequency_cm-1": 25, "speed_km_per_s": 2.9, "lifetime_ps": 33, "percent_of_heat": 1.3}], "heat_capacity_weighted_anharmonic_linewidth_percent_of_frequency": 4.7, "cubic_forces_at_classical_thermal_displacements_percent_of_harmonic": 21, "four_phonon_percent_of_heat_carrying_phonons_scattering": 11, "tunnelling_percent_of_conductivity": 18}, "structure": {"cell": {"a": 3.907, "b": 5.327, "c": 7.8, "alpha": 82.27, "beta": 88.85, "gamma": 82.08}, "sites": [["Ag", "1a", 0, 0, 0], ["Ca", "2i", 0.4966, 0.4894, 0.2556], ["Cu", "1b", 0, 0, 0.5], ["F", "2i", 0.0534, 0.2706, 0.7796], ["F", "2i", 0.0581, 0.2232, 0.2948], ["F", "2i", 0.4041, 0.7608, 0.4714], ["F", "2i", 0.449, 0.7467, 0.9739]], "relaxed_in": "r²SCAN", "starting_structure": "a calculated one from the Alexandria database"}, "ground_state": {"method": "r²SCAN", "program": "dft", "energy_above_hull_meV_per_atom": 37, "magnetic_order": "ferrimagnetic"}, "notes_on_the_results": {"notes": ["Those differ slightly, which adds to the error of any difference between the runs, and can by itself fail a check.", "The direction of the lowest principal value lies 47° from b.", "The conductivity would be 10% higher without four-phonon scattering, and unchanged in the relaxation-time approximation.", "Our own correction for the longest sound waves, which phono3py's mesh samples poorly, gives 11% of the conductivity.", "The grains' walls are taken to scatter every phonon. The conductivity in grains includes 0.52 W/(m K) of tunnelling, which was calculated again with the walls' scattering added to the modes' widths. The values by axis within one grain include tunnelling.", "Tunnelling isn't calculated again for the mean values without four-phonon scattering and with one isotope of each element, but is held at 0.52 W/(m K).", "By the fitted force constants, the lowest optical mode at Γ is 86 cm⁻¹, with 55% of its kinetic energy on Ag and 35% on Cu; and the lowest mode of the waves that double the cell, at q = (1/2, 0, 0), is 23 cm⁻¹, with 53% of its kinetic energy on F (17% on F3 and 14% on F1), 24% on Ag and 22% on Cu. Under 40 cm⁻¹ the fit can be off by tens of cm⁻¹, and can hide a weak instability. A mode can be low because its atoms are heavy, so these shares needn't show which atom is held most loosely.", "At 300 K its phonons are strongly damped. Heat then also shifts their frequencies, which is left out, and can change the value by a third or more.", "A separate calculation of its harmonic spectrum, by frozen waves, found no imaginary mode at its own wavevectors.", "The remaining notes are on the crystal's structure and ground state.", "Without a U, the gap in r²SCAN of a compound with moments on an open d shell can be several times too narrow."]}, "run_times": {"this_property": ["Drawing of randomly displaced supercells: 2 s on 4 vCPUs (AMD EPYC).", "r²SCAN single point, 125 runs (spin-polarised): from 11 s (36 atoms, 12 k-points) to 63 s (36 atoms, 36 k-points) on 16 vCPUs, summing to 52 min.", "r²SCAN single point, 21 runs (spin-polarised): from 37 s (48 atoms, 2×2×2 k-mesh) to 1.7 min (60 atoms, 2×2×2 k-mesh) on 16 vCPUs, summing to 25 min.", "PBEsol+U single point, 4 runs (12 atoms, spin-polarised): from 9 s (36 k-points, light settings) to 18 s (72 k-points) on 4 vCPUs (AMD EPYC), summing to 52 s.", "PBEsol+U single point (12 atoms, 240 k-points, spin-polarised): 16 s on 16 vCPUs (AMD EPYC).", "PBEsol+U search for the lowest filling of the orbitals, 2 runs (12 atoms, 18 k-points, spin-polarised, light settings): 8 to 10 s each on 4 vCPUs (AMD EPYC).", "PBEsol+U relaxation (12 atoms, 72 k-points, spin-polarised, 5 steps): 14 s on 16 vCPUs (AMD EPYC).", "PBEsol+U single point with band energies, 3 runs (12 atoms, 240 k-points, spin-polarised): from 14 s (bands at 15 k-points) to 25 s (bands at 241 k-points) on 16 vCPUs (AMD EPYC), summing to 57 s.", "PBEsol+U DFPT permittivity and Born charges with their ground state (12 atoms, 105 k-points, further k-points of its own for the field's response, spin-polarised): 59 s on 16 vCPUs (AMD EPYC).", "phono3py and FourPhonon, phonon Boltzmann transport with three-phonon scattering and randomly sampled four-phonon processes, after a fit of force constants to given forces (12 atoms, 819 three-phonon q-points): 11 min on 16 vCPUs (AMD EPYC).", "Together these used 24 vCPU-hours."]}}